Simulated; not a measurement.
{"series": "Core levels after a step on α-quartz SiO₂(0001) with 9.7 geminal silanols per nm²: MMe₃ binds at O–H and loses Me as CH₄", "what_changes": "the central atom M", "about": "These values are gathered from the members' own records, and the series may have further members that aren't given here. A pair of members is compared in the methods that have both. The methods disagree on it if two put it in opposite orders, each by more than any stated margin, and it's otherwise too close to tell if one is within that margin. Signs are counted likewise. A percentage is null where the mean size is within the margin. Agreement between methods doesn't show that they're right.", "quantities": [{"quantity": "C 1s binding energy from the clean face's vacuum level, in eV", "methods_and_checks": ["Plane-wave PAW DFT in VASP 6.6.1, as the difference of total energies with and without a core hole, corrected on a surface for the hole's periodic images. Each functional takes the same structure, which r²SCAN+rVV10 in our DFT code relaxed, mostly from a learned potential's proposal. Each element's binding energies are tied to one measured line, so the functionals' agreement on their size shows little, and it's their changes between members that test them. The runs have a frozen core, and on our test molecules r²SCAN's 2p shifts of Al, Si, P and S were on average 6 to 7% larger than all-electron PySCF's, by up to 0.6 eV, and some metals' were off by as large a share or more. A small shift whose initial- and final-state parts nearly cancel can be off by a larger one. A member with unlike atoms of an element gives the sort that its note names. Unless the quantity names an element, that atom can be of another element from one member to the next, as the one that binds comes first. Outside metals each face has its own zero, its vacuum level, so a change of binding energy between faces includes that of their potentials, and spectra wouldn't show it as it stands. Members can differ in their site and coverage, and their own records have the known errors."], "members": [{"member": "Al (monomer)", "note": "1s of C in C2H6Al, bonded to 3 H and Al; its sort is unchecked against measurements", "r²SCAN": 288.6, "HSE06": 288.64, "PBEsol": 288.67}, {"member": "In", "note": "1s of C in C2H6In, bonded to 3 H and In; its sort is unchecked against measurements", "r²SCAN": 289.41, "HSE06": 289.45, "PBEsol": 289.49}], "agreement": {"margin": 0.1, "all methods": {"on_each_member's_sign": {"agree": 2, "disagree": 0}, "on_each_pair's_order": {"agree": 1, "disagree": 0}}, "HSE06 against r²SCAN": {"on_each_member's_sign": {"agree": 2, "disagree": 0}, "on_each_pair's_order": {"agree": 1, "disagree": 0}, "mean_difference": 0.04, "mean_absolute_difference_as_percent_of_the_mean_size": 0.0, "mean_absolute_difference_in_changes_between_members_as_percent_of_their_mean_size": 0.0}, "PBEsol against r²SCAN": {"on_each_member's_sign": {"agree": 2, "disagree": 0}, "on_each_pair's_order": {"agree": 1, "disagree": 0}, "mean_difference": 0.075, "mean_absolute_difference_as_percent_of_the_mean_size": 0.0, "mean_absolute_difference_in_changes_between_members_as_percent_of_their_mean_size": 1.2}}}, {"quantity": "shift from the substrate's own line, of a surface atom that the species has changed, in eV", "methods_and_checks": ["Plane-wave PAW DFT in VASP 6.6.1, as the difference of total energies with and without a core hole, corrected on a surface for the hole's periodic images. Each functional takes the same structure, which r²SCAN+rVV10 in our DFT code relaxed, mostly from a learned potential's proposal. Each element's binding energies are tied to one measured line, so the functionals' agreement on their size shows little, and it's their changes between members that test them. The runs have a frozen core, and on our test molecules r²SCAN's 2p shifts of Al, Si, P and S were on average 6 to 7% larger than all-electron PySCF's, by up to 0.6 eV, and some metals' were off by as large a share or more. A small shift whose initial- and final-state parts nearly cancel can be off by a larger one. A member with unlike atoms of an element gives the sort that its note names. Unless the quantity names an element, that atom can be of another element from one member to the next, as the one that binds comes first. Outside metals each face has its own zero, its vacuum level, so a change of binding energy between faces includes that of their potentials, and spectra wouldn't show it as it stands. Members can differ in their site and coverage, and their own records have the known errors."], "members": [{"member": "Al (monomer)", "note": "1s of surface O bonded to Si, and to Al of the species; its sort is unchecked against measurements", "r²SCAN": -1.25, "HSE06": -1.29, "PBEsol": -1.2}, {"member": "In", "note": "1s of surface O bonded to Si, and to In of the species; its sort is unchecked against measurements", "r²SCAN": -1.71, "HSE06": -1.73, "PBEsol": -1.6}], "agreement": {"margin": 0.1, "all methods": {"on_each_member's_sign": {"agree": 2, "disagree": 0}, "on_each_pair's_order": {"agree": 1, "disagree": 0}}, "HSE06 against r²SCAN": {"on_each_member's_sign": {"agree": 2, "disagree": 0}, "on_each_pair's_order": {"agree": 1, "disagree": 0}, "mean_difference": -0.03, "mean_absolute_difference_as_percent_of_the_mean_size": 2.0, "mean_absolute_difference_in_changes_between_members_as_percent_of_their_mean_size": 4.3}, "PBEsol against r²SCAN": {"on_each_member's_sign": {"agree": 2, "disagree": 0}, "on_each_pair's_order": {"agree": 1, "disagree": 0}, "mean_difference": 0.08, "mean_absolute_difference_as_percent_of_the_mean_size": 5.4, "mean_absolute_difference_in_changes_between_members_as_percent_of_their_mean_size": 13.0}}}]}